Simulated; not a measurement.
{"formula": "CuPdF5", "space_group": "C2/c", "property": "relaxed structure and formation energy", "method": {"name": "r²SCAN+rVV10", "program": "dft", "known_error": "On layered crystals in our tests, it missed measured formation enthalpies by 0.08 eV per atom and volumes by 1.9% on average; but in 131 F-rich crystals, r²SCAN+rVV10, mostly without a U, made every volume smaller than the measured one, by 6% on average. Its competing phases and elements may have used any of our builds. Put on one zero, their energies agreed within 0.13 meV per atom in nine of ten, but about one magnetic run in fifty ended in another state."}, "notes": ["DFT took every step of the relaxation. No distortion of lower symmetry was looked for, except any that an order of spins or orbitals brings, so the crystal may be unstable against one.", "The hull is built from a list of measured and predicted phases of these elements, in the same method. Most of those were relaxed by a learned potential and then loosely by DFT, which in a few left the potential's cell as it was.", "In our tests the cohesive energies of 22 transition metals missed by 0.4 eV per atom on average, and a compound carries its elements' errors in proportion.", "A label such as F1 counts that element's sites, in the structure's order.", "The formation energy is relative to fcc Cu, fcc Pd (ferromagnetic in r²SCAN+rVV10, unlike the real metal; the moments lower that metal by about 10 meV per Pd atom) and F₂ molecules.", "Our list of phases has no other structure of this formula, so none was compared.", "Without a U, r²SCAN+rVV10 can turn an insulating oxide or halide with moments into a metal.", "r²SCAN+rVV10 can give a metal moments that are too large, or that the real one lacks, and can choose the wrong order."], "caution": "Some of these results are doubtful; see the notes after them.", "values": {"formation_energy_eV_per_atom": -1.553, "energy_above_hull_meV_per_atom": 101, "cohesive_energy_eV_per_atom": 3.41, "band_gap_eV": 0.0, "states_at_fermi_level_per_eV_per_atom": 0.16, "unenhanced_sommerfeld_coefficient_mJ_per_K2_per_mol_of_atoms": 0.39, "density_g_per_cm3": 5.09, "volume_Å3_per_atom": 12.35, "magnetic_order": "ferromagnetic", "kind_of_order_is_decided_in_this_method": false, "net_moment_μB_per_formula_unit": 2.0, "dimensions_of_bonding": 3, "is_polar": false, "nearest_neighbours_Å": {"Cu–F": 1.85, "Pd–F": 1.95}, "neighbours": {"Cu": "6 F (2 at 1.85, 2 at 2.01 and 2 at 2.06 Å) [CuF₆ octahedron, uneven bonds, angles 82 to 98°]", "Pd": "5 F (2 at 1.95, 2 at 1.96 and 1 at 2.26 Å)", "F1": "2 Cu at 2.06 Å and 1 Pd at 2.26 Å", "F2": "1 Pd at 1.96 Å and 1 Cu at 2.01 Å (Pd–F–Cu 125°)", "F3": "1 Cu at 1.85 Å and 1 Pd at 1.95 Å (Cu–F–Pd 126°)"}, "shortest_distances_of_other_pairs_Å": {"Cu–Pd": 3.39, "Cu–Cu": 3.59}, "lowest_mixture_of_other_formulas": [{"formula": "PdF3", "space_group": "R-3", "share_of_atoms": 0.571, "formation_energy_eV_per_atom": -1.502, "structure_is_from": "our own calculations"}, {"formula": "CuF2", "space_group": "P2_1/c", "share_of_atoms": 0.429, "formation_energy_eV_per_atom": -1.855, "structure_is_from": "the Materials Project"}], "energy_above_that_mixture_meV_per_atom": 101}, "structure": {"cell": {"a": 5.427, "b": 8.877, "c": 7.184, "beta": 92.71}, "sites": [["Cu", "4a", 0, 0, 0], ["Pd", "4e", 0, 0.3685, 0.25], ["F", "4e", 0, 0.1139, 0.25], ["F", "8f", 0.1783, 0.3902, 0.0208], ["F", "8f", 0.1767, 0.1518, 0.6217]], "relaxed_in": "r²SCAN+rVV10", "before_relaxation": {"source": "a calculated one from the Alexandria database", "space_group": "C2/c", "cell": {"a": 5.555, "b": 9.683, "c": 7.215, "beta": 91.65}, "sites": [["Cu", "4a", 0, 0, 0], ["Pd", "4e", 0, 0.3736, 0.25], ["F", "4e", 0, 0.0907, 0.25], ["F", "8f", 0.1949, 0.3877, 0.0261], ["F", "8f", 0.1958, 0.1446, 0.6051]]}}, "notes_on_the_results": {"notes": ["The states at the Fermi level are averaged over about 0.1 eV. Its bands overlap so little that this average may be what gives it most of them, so they and the Sommerfeld coefficient are only rough.", "Through its 6 F, Cu shares corners with 2 Cu (Cu–F–Cu 121°) and 6 Pd. Through its 5 F, Pd shares corners with 6 Cu.", "The crystal's strongest bonds, judged by their lengths, formed layers before its relaxation, and now form a three-dimensional network. A bond that joins them, Pd–F, has shortened from 2.74 to 2.26 Å.", "Started from a learned potential's guess instead, DFT relaxes the crystal into another form, which isn't clearly lower.", "The magnetic order is undecided, since the lowest states are too close to rank with confidence.", "The gap depends on the order: in r²SCAN+rVV10 and on the same k-points, another state, with opposed spins and no net moment, has a gap of 0.26 eV.", "It has no gap, as the valence and conduction bands overlap, by at least 0.11 eV."]}, "run_times": {"relaxation_and_ground_state": ["The learned potential PET-MAD, first guess at the structure, which DFT may not use (14 atoms): 19 s on 4 vCPUs (AMD EPYC).", "r²SCAN+rVV10 single point, 3 runs (14 atoms): from 9 s (96 k-points, light settings) to 22 s (60 k-points, spin-polarised) on 4 vCPUs (AMD EPYC), summing to 49 s.", "r²SCAN+rVV10 single point, 35 runs: from 4 s (14 atoms, 160 k-points, light settings) to 2.4 min (56 atoms, 192 k-points, spin-polarised) on 16 vCPUs (AMD EPYC), summing to 14 min.", "r²SCAN+rVV10 relaxation, 17 runs (spin-polarised): from 12 s (14 atoms, 96 k-points, 2 steps) to 3.2 min (56 atoms, 63 k-points, 14 steps) on 16 vCPUs (AMD EPYC), summing to 13 min.", "r²SCAN+rVV10 single point with band energies, 4 runs (14 atoms, 768 k-points, spin-polarised): from 28 s (bands at 15 k-points) to 53 s (bands at 375 k-points) on 16 vCPUs (AMD EPYC), summing to 2.6 min.", "Together these used 8.0 vCPU-hours."]}}